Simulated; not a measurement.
{"formula": "SbI5Cl6", "space_group": "P-1", "property": "Bader charges", "method": {"name": "r²SCAN+rVV10, with Bader's analysis of the density", "program": "our DFT code", "known_error": "In our tests on over 100 crystals, our DFT code's and VASP's mean charges of an element differed by 0.01 e in the median, and by about 0.3 e at most, in perchlorates, where our DFT code's match a calculation with all the electrons."}, "notes": ["Sites are numbered by element in the order of the structure's list, and are given only where an element's atoms differ by 0.05 e or more.", "A Bader charge is not an oxidation state: in a salt it's usually smaller, and in an alloy it also counts how the atoms share the space.", "Our own script averages the atoms' charges, and gives any maximum of the density on a bond between two like atoms of a non-metal or metalloid to those atoms.", "The values leave out spin–orbit coupling."], "caution": "The crystal's structure or ground state is in some doubt; see the notes after the results.", "values": {"mean_charges_e": {"Sb": 2.33, "I": 0.14, "Cl": -0.51}, "charges_of_unlike_sites_e": {"I1": 0.1, "I2": 0.15, "I3": 0.16}, "mean_basin_volumes_Å3": {"Sb": 12.4, "I": 42.3, "Cl": 31.7}}, "structure": {"cell": {"a": 7.601, "b": 7.601, "c": 8.011, "alpha": 89.38, "beta": 112.21, "gamma": 95.99}, "sites": [["Sb", "1a", 0, 0, 0], ["I", "1g", 0, 0.5, 0.5], ["I", "2i", 0.3803, 0.6131, 0.7624], ["I", "2i", 0.4439, 0.6697, 0.281], ["Cl", "2i", 0.0773, 0.3086, 0.0474], ["Cl", "2i", 0.2367, 0.9945, 0.8721], ["Cl", "2i", 0.2389, 0.9627, 0.3041]], "relaxed_in": "r²SCAN+rVV10", "starting_structure": "a calculated one from the Open Quantum Materials Database"}, "ground_state": {"method": "r²SCAN+rVV10", "program": "our DFT code", "energy_above_hull_meV_per_atom": 0, "magnetic_order": "none"}, "notes_on_the_results": {"notes": ["The basins leave out 3% of the cell, where the density is under 0.001 electrons per bohr³.", "The remaining notes are on the crystal's structure and ground state.", "In our tests on crystals of molecules, so narrow a gap in r²SCAN+rVV10 was typically 25 to 40% narrower than HSE06's, which may itself be too narrow."]}, "run_times": {"this_property": ["Our DFT code, r²SCAN+rVV10 single point with Bader charges (12 atoms, 100 k-points): 22 s on 16 vCPUs (Intel Xeon)."]}}